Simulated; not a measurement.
{"formula": "Ba2NiFe10Sn2O22", "space_group": "P-3m1", "property": "refractive index and optical absorption", "method": {"name": "r²SCAN+U by independent particles, moved to HSE06's gap, without excitons, local fields, phonons or spin–orbit coupling", "program": "dft", "known_error": "We have no test on magnets, and in our tests on 54 other crystals with direct gaps over 1.2 eV, it missed the refractive index measured below the gap by 3% on average."}, "notes": ["In a magnet one shift for all transitions is crude, and those within an ion's own shell, which colour many such crystals, are missing.", "The onsets share the error of HSE06's gap. In our tests on 44 magnetic insulators of 3d metals, HSE06 missed the measured gap, mostly an edge of absorption, by 0.7 eV on average, and was usually too wide.", "The remaining notes are on the crystal's structure and ground state.", "In our tests on oxides, the gap in r²SCAN with a U missed measured ones by 0.5 eV on average, and was about as often too wide as too narrow.", "r²SCAN+U can choose the wrong magnetic order, or give one to a crystal that really has none."], "caution": "The crystal's structure or ground state is in some doubt; see the notes after the results.", "values": {"refractive_index_at_long_wavelengths": 2.14, "electronic_permittivity": 4.58, "refractive_index_at_589_nm": 2.23, "refractive_index_at_589_nm_by_polarisation": {"across c": 2.26, "along c": 2.18}, "birefringence_at_long_wavelengths": 0.075, "birefringence_at_589_nm": 0.086, "abbe_number": null, "onset_of_direct_absorption_at_1_per_μm_eV": 3.32, "onset_above_band_gap_eV": 0.58, "onset_of_direct_absorption_at_10_per_μm_eV": 3.67, "direct_absorption_at_589_nm_per_μm": 0, "efficiency_of_an_ideal_solar_cell_0.5_μm_thick_by_direct_absorption_percent": 3.4}, "structure": {"cell": {"a": 5.937, "c": 14.319}, "sites": [["Ba", "2d", "1/3", "2/3", 0.425], ["Ni", "1a", 0, 0, 0], ["Fe", "2c", 0, 0, 0.3751], ["Fe", "2d", "1/3", "2/3", 0.9534], ["Fe", "6i", 0.169, 0.831, 0.1704], ["Sn", "2d", "1/3", "2/3", 0.6802], ["O", "2c", 0, 0, 0.2408], ["O", "2d", "1/3", "2/3", 0.0879], ["O", "6i", 0.1584, 0.8416, 0.913], ["O", "6i", 0.1748, 0.8252, 0.5915], ["O", "6i", 0.4944, 0.5056, 0.2438]], "relaxed_in": "r²SCAN+U (U = 2.4 eV on Ni and 2.5 eV on Fe)", "starting_structure": "a calculated one from the Open Quantum Materials Database"}, "ground_state": {"method": "r²SCAN+U", "program": "dft", "energy_above_hull_meV_per_atom": 0, "magnetic_order": "ferrimagnetic", "kind_of_order_is_decided_in_this_method": false}, "notes_on_the_results": {"notes": ["Every transition is moved up by 0.93 eV, which makes the least direct gap 2.73 eV, as in HSE06. That is also its band gap.", "The transition across r²SCAN+U's least direct gap, at A, is forbidden or nearly so: its Kane energy 2|p|²/m is under 0.01 eV. The first transition at that point whose mean Kane energy is 1 eV or more lies 1.41 eV higher.", "Direct absorption that is under 1 per μm, but can still matter in a thick piece, begins at the least direct gap of 2.73 eV.", "Some polarisation reaches 1 per μm at 3.21 eV, and at 3.37 eV all of them do, a spread of 0.16 eV. By axis, it is first reached at 3.37 eV across c and 3.21 eV along c.", "Up to 10 eV, the mean ε₂, smoothed by 0.1 eV, has peaks of 4.8 at 5.1 eV and 4.5 at 6.7 eV.", "The mean index rises by 0.0824 from 656 to 486 nm, for an Abbe number of 15.0, which doesn't count, since the crystal absorbs at or near those wavelengths.", "Sunlight (AM1.5G) offers 3.7 mA/cm² above the band gap of 2.73 eV, of which a film 500 nm thick on a mirror, with no reflection at its front, absorbs 1.5. With only the radiative loss of a perfect absorber with that gap, a film's efficiency would be 3.4%.", "The remaining notes are on the crystal's structure and ground state.", "The magnetic order is undecided, since the lowest states are too close to rank with confidence."]}, "run_times": {"this_property": ["HSE06 single point with band energies (37 atoms, 36 k-points, bands at 3 k-points, spin-polarised): 1.9 min on 32 vCPUs (AMD EPYC).", "r²SCAN+U single point with independent-particle optics (37 atoms, 196 k-points, 350 bands, k·p interpolation between the k-points, spin-polarised): 3.5 min on 16 vCPUs (AMD EPYC).", "r²SCAN+U single point with independent-particle optics (37 atoms, 196 k-points, 1 k-point for the optics, 116 empty bands, spin-polarised): 1.8 min on 16 vCPUs (AMD EPYC).", "Together these used 2.4 vCPU-hours."]}}